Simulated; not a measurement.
{"formula": "BaSr5Te6", "space_group": "C2/m", "property": "infrared spectrum", "method": {"name": "r²SCAN+rVV10, from the harmonic vibrations at Γ and the Born charges, with the response to a field in r²SCAN", "program": "dft", "known_error": "In our tests of r²SCAN on 200 measured infrared and Raman lines of 41 crystals, half of the frequencies were within 1.6% and nine in ten within 7%, soft ones worst, but no intensity was compared with a measurement."}, "notes": ["By symmetry, the optical modes are 7Ag + 8Bg, seen in Raman spectra alone; and 7Au + 11Bu, seen in infrared spectra alone.", "Only a few kinds of bond are examined in naming a mode's motion, so it may also stretch others.", "The lines are at their harmonic, transverse frequencies. Stability away from Γ wasn't calculated. Intensities are areas, averaged over directions and for a mole of the formula as it's written. A relative one has the largest as 100, and is null where symmetry forbids the line. Brackets give the direction of the field that is absorbed. Only the main shares of the kinetic energy are given.", "The values leave out spin–orbit coupling.", "The remaining notes are on the crystal's structure and ground state.", "The gap in r²SCAN+rVV10 is typically 20 to 30% too narrow, by our tests.", "With spin–orbit coupling a gap in r²SCAN+rVV10 is usually too narrow, so it needn't be nearer the real one than the gap without."], "caution": "Some of these results are doubtful; see the notes after them.", "values": {"infrared_active_lines": 18, "strongest_line_cm-1": 117, "its_intensity_km_per_mol": 518, "total_intensity_km_per_mol": 1853, "highest_polar_longitudinal_frequency_cm-1": 164, "lines": [{"frequency_cm-1": 63, "symmetry": "Bu (⊥ b)", "relative_intensity": 0, "raman_active": false, "kinetic_energy": "Te 54%, Ba 27%, Sr 19%"}, {"frequency_cm-1": 66, "symmetry": "Au (∥ b)", "relative_intensity": 0, "raman_active": false, "kinetic_energy": "Te 53%, Ba 26%, Sr 22%"}, {"frequency_cm-1": 66, "symmetry": "Bg", "relative_intensity": null, "raman_active": true, "kinetic_energy": "Te 60%, Sr 40%"}, {"frequency_cm-1": 67, "symmetry": "Bu (⊥ b)", "relative_intensity": 1, "raman_active": false, "kinetic_energy": "Te 52%, Ba 34%"}, {"frequency_cm-1": 71, "symmetry": "Ag", "relative_intensity": null, "raman_active": true, "kinetic_energy": "Te 63%, Sr 37%"}, {"frequency_cm-1": 71, "symmetry": "Bg", "relative_intensity": null, "raman_active": true, "kinetic_energy": "Te 62%, Sr 38%"}, {"frequency_cm-1": 73, "symmetry": "Bu (⊥ b)", "relative_intensity": 0, "raman_active": false, "kinetic_energy": "Te 66%, Sr 31%"}, {"frequency_cm-1": 75, "symmetry": "Bg", "relative_intensity": null, "raman_active": true, "kinetic_energy": "Te 67%, Sr 33%"}, {"frequency_cm-1": 85, "symmetry": "Ag", "relative_intensity": null, "raman_active": true, "kinetic_energy": "Te 98%"}, {"frequency_cm-1": 87, "symmetry": "Bg", "relative_intensity": null, "raman_active": true, "kinetic_energy": "Te 92%"}, {"frequency_cm-1": 90, "symmetry": "Au (∥ b)", "relative_intensity": 0, "raman_active": false, "kinetic_energy": "Te 79%"}, {"frequency_cm-1": 92, "symmetry": "Bu (⊥ b)", "relative_intensity": 0, "raman_active": false, "kinetic_energy": "Sr 77%, Ba 19%"}, {"frequency_cm-1": 92, "symmetry": "Au (∥ b)", "relative_intensity": 2, "raman_active": false, "kinetic_energy": "Te 48%, Sr 37%"}, {"frequency_cm-1": 93, "symmetry": "Au (∥ b)", "relative_intensity": 0, "raman_active": false, "kinetic_energy": "Te 51%, Sr 49%"}, {"frequency_cm-1": 95, "symmetry": "Ag", "relative_intensity": null, "raman_active": true, "kinetic_energy": "Te 87%"}, {"frequency_cm-1": 100, "symmetry": "Ag", "relative_intensity": null, "raman_active": true, "kinetic_energy": "Te 95%"}, {"frequency_cm-1": 101, "symmetry": "Bu (⊥ b)", "relative_intensity": 2, "raman_active": false, "kinetic_energy": "Sr 44%, Te 39%, Ba 18%"}, {"frequency_cm-1": 104, "symmetry": "Bu (⊥ b)", "relative_intensity": 12, "raman_active": false, "kinetic_energy": "Sr 38%, Ba 33%, Te 28%", "motion": "stretches Ba–Te and Sr–Te"}, {"frequency_cm-1": 104, "symmetry": "Bg", "relative_intensity": null, "raman_active": true, "kinetic_energy": "Sr 74%, Te 26%", "motion": "stretches Sr–Te"}, {"frequency_cm-1": 108, "symmetry": "Ag", "relative_intensity": null, "raman_active": true, "kinetic_energy": "Te 97%"}, {"frequency_cm-1": 110, "symmetry": "Bg", "relative_intensity": null, "raman_active": true, "kinetic_energy": "Sr 67%, Te 33%", "motion": "stretches Sr–Te"}, {"frequency_cm-1": 115, "symmetry": "Au (∥ b)", "relative_intensity": 75, "raman_active": false, "kinetic_energy": "Sr 56%, Te 41%", "motion": "stretches Sr–Te"}, {"frequency_cm-1": 115, "symmetry": "Bu (⊥ b)", "relative_intensity": 92, "raman_active": false, "kinetic_energy": "Sr 62%, Te 38%", "motion": "stretches Sr–Te"}, {"frequency_cm-1": 117, "symmetry": "Bu (⊥ b)", "relative_intensity": 100, "raman_active": false, "kinetic_energy": "Sr 58%, Te 37%", "motion": "stretches Sr–Te"}, {"frequency_cm-1": 120, "symmetry": "Au (∥ b)", "relative_intensity": 0, "raman_active": false, "kinetic_energy": "Te 35%, Sr 35%, Ba 30%"}, {"frequency_cm-1": 120, "symmetry": "Ag", "relative_intensity": null, "raman_active": true, "kinetic_energy": "Sr 63%, Te 37%", "motion": "stretches Sr–Te"}, {"frequency_cm-1": 120, "symmetry": "Bg", "relative_intensity": null, "raman_active": true, "kinetic_energy": "Sr 60%, Te 40%", "motion": "stretches Sr–Te"}, {"frequency_cm-1": 124, "symmetry": "Au (∥ b)", "relative_intensity": 40, "raman_active": false, "kinetic_energy": "Sr 62%, Te 36%", "motion": "stretches Sr–Te"}, {"frequency_cm-1": 125, "symmetry": "Bu (⊥ b)", "relative_intensity": 9, "raman_active": false, "kinetic_energy": "Sr 45%, Te 31%, Ba 24%"}, {"frequency_cm-1": 128, "symmetry": "Bg", "relative_intensity": null, "raman_active": true, "kinetic_energy": "Sr 79%, Te 21%", "motion": "stretches Sr–Te"}, {"frequency_cm-1": 129, "symmetry": "Ag", "relative_intensity": null, "raman_active": true, "kinetic_energy": "Sr 77%, Te 23%", "motion": "stretches Sr–Te"}, {"frequency_cm-1": 132, "symmetry": "Bu (⊥ b)", "relative_intensity": 19, "raman_active": false, "kinetic_energy": "Sr 56%, Te 34%", "motion": "stretches Sr–Te"}, {"frequency_cm-1": 145, "symmetry": "Bu (⊥ b)", "relative_intensity": 3, "raman_active": false, "kinetic_energy": "Sr 92%", "motion": "stretches Sr–Te"}]}, "structure": {"cell": {"a": 8.24, "b": 14.271, "c": 8.238, "beta": 109.49}, "sites": [["Ba", "2a", 0, 0, 0], ["Sr", "2d", 0, 0.5, 0.5], ["Sr", "4g", 0, 0.3328, 0], ["Sr", "4h", 0, 0.1651, 0.5], ["Te", "4i", 0.2562, 0, 0.746], ["Te", "8j", 0.2446, 0.3296, 0.7455]], "relaxed_in": "r²SCAN+rVV10", "starting_structure": "a calculated one from the Alexandria database"}, "ground_state": {"method": "r²SCAN+rVV10", "program": "dft", "energy_above_hull_meV_per_atom": 7, "magnetic_order": "none"}, "notes_on_the_results": {"notes": ["The second strongest line, at 115 cm⁻¹, is 92% as strong as the strongest, so a small error could make them change places.", "The Born charges, as means over directions and each element's atoms, are 2.52 for Ba, 2.36 for Sr and −2.39 for Te."]}, "run_times": {"this_property": ["r²SCAN+rVV10 finite-difference Γ-point phonons with their ground state (12 atoms, 36 k-points): 1.9 min on 16 vCPUs (AMD EPYC).", "r²SCAN DFPT permittivity and Born charges with their ground state (12 atoms, 36 k-points, further k-points of its own for the field's response): 65 s on 16 vCPUs (AMD EPYC).", "Together these used 48 vCPU-minutes."]}}